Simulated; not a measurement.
{"step": "As–H + H in a bond of the channel → bare As + H₂, in a cell of charge −1", "site": "a dangling bond on As, backed by two Ga", "place": "0.7 Å into the GaAs from interface 1, the upper As-terminated (001) face of GaAs under Al₂O₃", "stack": "Al₂O₃ on As-terminated GaAs(001)", "series": ["H that takes the H off one passivated site (at H106, a dangling bond on As, backed by two Ga) in a stack of Al₂O₃ on As-terminated GaAs(001), by that H", "the step X–H + H in a bond of the channel → bare X + H₂, in a cell of charge −1 (X is the site's own atom), at the dangling bonds in a stack of Al₂O₃ on As-terminated GaAs(001)"], "model": "The clean cell has 242 atoms and is 11.3 × 11.3 Å in the plane. It repeats 19 Å of GaAs and 12 Å of amorphous Al₂O₃, with no vacuum. The cell is a periodic stack of 19 Å of GaAs(001), at its own r²SCAN lattice in the plane, and 12 Å of amorphous Al₂O₃, of about 3.1 g/cm³. The channel's two faces have 12 As–Al and 4 As–H bonds, and 4 As–As between their own atoms. The film has just enough oxygen to close every shell. The learned potentials NEP89 and PET-MAD melted the film and cooled it over about 110 ps, with restraints that kept the faces' chosen bonds, the layers and a small dipole, and kept it from crystallising. It was chosen from several such quenches for a clean gap and a weak field in the channel, in r²SCAN. r²SCAN made and undid 24 defects in it, to let it settle, and relaxed its atoms and its period. A real interface has many local structures, and this is only one model. Its faces' As was allowed to bond to the film's metal but not to O, which sets a large dipole. Eight As atoms there are threefold. In HSE06 the film's bands, and probably its defects' levels with them, lie 1.0 eV lower against the channel than on a cation-terminated (001) face, and the barrier for electrons is 0.4 eV in place of 1.4. Measured barriers are nearer the latter.", "method": "Plane-wave PAW DFT in our DFT code, with waves that fade out about a cutoff of 510 eV and end at 561, the one k-point (¼, ¼, ¼) and 0.01 eV of Gaussian smearing. A model of springs sketched routes for this step, with its possible partners and the sides from which they meet. A learned potential followed those, and proposed 4 routes. The meta-GGA r²SCAN took a single point at each one's top, and relaxed the ends of the lowest 2, with all atoms free in a fixed lattice. It ran a climbing-image nudged elastic band of five inner images on 1 of them. The screened hybrid HSE06 then relaxed that route's ends and band again. The values in the double range-separated hybrid HISS are single points on HSE06's structures. A charge's periodic images are removed by this study's own solution of Komsa and Pasquarello's model for layered dielectrics. A band edge is the bulk's in the same functional, lined up by the potential in its layer. Every functional's start, top and end were solved with a search for lower electronic states. This is one step at one site of one model, and another mechanism can be lower. The energies have no vibrations, tunnelling or temperature.", "known_errors": "Against 10 measured activation energies of H₂'s reaction with dangling bonds and of the H's loss, with zero-point terms, HSE06 was 0.35 eV off on average (16% of their size). That missed our marks, but beat predicting no change between like cases. The others' mean misses were: HISS 0.36 eV (17%), r²SCAN 0.39 eV (18%). At the Si and Ge of a channel, its barriers counted from H₂ in the gas were on average 0.33 eV too low (21%), and its energies to free an H atom 0.48 eV too high (18%). Some of the measured barriers count from H₂ dissolved in the oxide, which could move that first error by 0.1 eV (6%) either way. Those are all in Si, SiGe, SiC or SiO₂, and no other material's, passivant's or step's energy was checked. This stack's HSE06 barrier for holes from GaAs into amorphous Al₂O₃, as a mean over its interfaces, is 1.01 eV (36%) over the median of 3 laboratories' measurements, which span 0.7 eV. This stack's HSE06 barrier for electrons from the valence edge of GaAs into amorphous Al₂O₃, as a mean over its interfaces, is 1.87 eV (54%) under the median of 2 laboratories' measurements. In 162 cases drawn at random, a wider search from another seed found a top over 0.1 eV lower in r²SCAN for 11, by up to 1.05 eV (65% of its barrier). In 124 cases, VASP's r²SCAN barrier on the same structures differed by 0.01 eV on average (0.9%). A site alone was relaxed once from the clean stack's structure, with no search for lower forms. ", "notes": ["In HSE06 and r²SCAN H244 starts on As98 alone, and not midway in a bond.", "In HSE06 and r²SCAN the end's H₂ is stretched, so it is bound to the site and not free.", "In HSE06 and r²SCAN the program warned that an end may lie above its minimum, which would make the barrier from it too low.", "In HSE06 the path passes a well of at least 1.11 eV, so it is more than one step, and only one of its tops was climbed.", "In HSE06 the path dips at least 0.84 eV under its end on that side of the top, so the barrier from that dip is higher.", "In r²SCAN the path passes a well of at least 1.08 eV, so it is more than one step, and only one of its tops was climbed.", "In r²SCAN the path dips at least 0.82 eV under its end on that side of the top, so the barrier from that dip is higher."], "conventions": "The reaction energy is the end's less the start's. Each is this route's own local minimum, with the reactants or the products side by side, and their lowest form can lie well under it. Atoms keep their numbers in the clean stack, but for added ones and the site's own H, which follow those, and z runs across the layers. Each near atom is given in one periodic image, so a bond may cross the cell's edge. An IAO charge is an atom's charge in our DFT code's intrinsic atomic orbitals. This thin cell's gap is wider than the bulk's, so it can hold a carrier on atoms that it would leave in a thick layer.", "bonds_in_HSE06": {"broken": ["As98–H244", "As101–H243"], "formed": ["As98–As99", "Al180–O194", "O215–Al223", "H243–H244"]}, "barrier_eV": {"HSE06": 1.59, "HISS": 1.66, "r²SCAN": 1.54}, "reverse_barrier_eV": {"HSE06": 0.53, "HISS": 0.49, "r²SCAN": 0.46}, "reaction_energy_eV": {"HSE06": 1.06, "HISS": 1.17, "r²SCAN": 1.08}, "eV over the neutral dangling bond alone, H₂ in the gas and an electron at the conduction edge of GaAs": {"start": {"HSE06": -1.53, "HISS": -1.92, "r²SCAN": -1.41}, "top": {"HSE06": 0.06, "HISS": -0.26, "r²SCAN": 0.13}, "end": {"HSE06": -0.47, "HISS": -0.75, "r²SCAN": -0.33}}, "agreement_of_the_functionals": {"spread_of_the_barrier": "0.12 eV, or 8% of HSE06's barrier", "all_give_the_reaction_energy_one_sign": true}, "paths": {"HSE06": {"distance_along_it_angstrom": [0.0, 1.74, 3.39, 4.64, 6.33, 7.81, 9.08], "uncorrected_energy_eV": [0.0, 1.6, 0.5, 0.21, 0.75, 1.32, 1.05], "lengths_angstrom": {"Ga95–As98": [2.43, 3.24, 2.48, 2.43, 2.46, 2.49, 2.48], "Ga95–H244": [2.94, 1.79, 2.24, 2.9, 2.97, 3.54, 4.42], "As98–As99": [4.04, 3.86, 3.63, 3.61, 3.18, 2.49, 2.49], "As98–H244": [1.52, 1.61, 1.52, 1.52, 1.54, 2.31, 2.76], "As101–H243": [1.54, 1.54, 1.53, 1.53, 1.53, 2.37, 2.41], "Al180–O194": [2.67, 2.69, 2.66, 2.19, 2.09, 2.09, 2.07], "O215–Al223": [2.65, 2.66, 2.64, 2.41, 2.22, 2.22, 2.2], "H243–H244": [4.05, 3.09, 1.69, 1.58, 1.46, 0.77, 0.78]}}, "r²SCAN": {"distance_along_it_angstrom": [0.0, 1.74, 3.39, 4.58, 6.08, 7.67, 8.87], "uncorrected_energy_eV": [0.0, 1.55, 0.45, 0.25, 0.67, 1.33, 1.08], "lengths_angstrom": {"Ga95–As98": [2.43, 3.25, 2.46, 2.43, 2.46, 2.49, 2.48], "Ga95–H244": [2.94, 1.78, 2.25, 2.91, 2.96, 3.55, 4.42], "As98–As99": [4.04, 3.86, 3.63, 3.62, 3.25, 2.5, 2.51], "As98–H244": [1.52, 1.6, 1.52, 1.52, 1.54, 2.31, 2.77], "As101–H243": [1.54, 1.54, 1.53, 1.53, 1.53, 2.35, 2.4], "Al180–O194": [2.7, 2.69, 2.7, 2.35, 2.12, 2.12, 2.1], "O215–Al223": [2.68, 2.69, 2.68, 2.54, 2.29, 2.28, 2.26], "H243–H244": [4.06, 3.08, 1.71, 1.57, 1.41, 0.78, 0.78]}}}, "hydrogen's_vibrations_in_r²SCAN": {"moving_atoms_with_all_others_held": ["H243", "H244"], "harmonic_modes_per_cm": {"start": [486, 550, 566, 664, 2028, 2145], "top": [64, 557, 605, 703, 1767, 1955], "end": [411, 497, 639, 657, 1006, 3777]}, "note": "The top's unstable mode needs atoms that are held here, so it isn't among these, and the top's zero-point term keeps a mode too many.", "zero_point_energy_to_add_eV": {"barrier": {"H": -0.049, "D": -0.035}, "reverse_barrier": {"H": -0.083, "D": -0.059}, "reaction_energy": {"H": 0.034, "D": 0.024}}}, "rates": {"about": "Estimates as (kT/h) exp(−barrier/kT), with any zero-point term above, and with no entropy or tunnelling. They are for atoms that already lie as at that end, so the supply of a reactant isn't in them. A barrier under 0.15 eV has none, nor has a path with no top between its ends, or an end that is held or that lies over a dip. The isotope ratio is from the harmonic partition functions of the modes above. An error of 0.1 eV is a factor of 18 at 125 °C, and of 6 at 400 °C.", "forward at 125 °C": {"log10_per_second": {"HSE06": -6.6, "HISS": -7.5, "r²SCAN": -6.0}, "spread_in_decades": 1.5, "rate_over_that_with_D_for_every_moving_H": 1.3}, "forward at 400 °C": {"log10_per_second": {"HSE06": 1.6, "HISS": 1.1, "r²SCAN": 2.0}, "spread_in_decades": 0.9, "rate_over_that_with_D_for_every_moving_H": 1.1}}, "electrons_in_HSE06": {"gap of GaAs, eV": 1.25, "start": {"iao_charges": {"H243": -0.05, "H244": -0.02, "As101": -0.07, "Ga95": 0.09, "As98": -0.16}}, "top": {"iao_charges": {"H243": -0.02, "H244": -0.06, "As101": -0.08, "Ga95": 0.21, "As98": -0.24}, "localised orbitals over the valence edge of GaAs": [{"eV": 0.15, "spin": "both", "filling": 1.0, "largest_shares": {"As98": 0.34, "As104": 0.14, "H243": 0.06, "H244": 0.05}}]}, "end": {"iao_charges": {"H243": 0.07, "H244": -0.01, "As101": -0.41, "Ga95": 0.09, "As98": -0.18}, "localised orbitals over the valence edge of GaAs": [{"eV": -0.15, "spin": "both", "filling": 1.0, "largest_shares": {"As101": 0.34, "As104": 0.09, "H243": 0.06}}]}}, "ends_in_HSE06": {"start": [{"atom": "H243", "bonds_angstrom": {"As101": 1.537}}, {"atom": "H244", "bonds_angstrom": {"As98": 1.519}}, {"atom": "As101", "bonds_angstrom": {"H243": 1.537, "Ga93": 2.474, "Ga94": 2.517, "Al144": 2.788}, "bond_angles_degrees": [92.7, 94.9, 95.9, 104.2, 122.3, 131.5]}, {"atom": "Ga95", "bonds_angstrom": {"As98": 2.432, "As84": 2.465, "As85": 2.471, "As103": 2.553}, "bond_angles_degrees": [104.9, 106.0, 109.4, 111.5, 111.8, 112.7]}, {"atom": "As98", "bonds_angstrom": {"H244": 1.519, "Ga95": 2.432, "Ga90": 2.448}, "bond_angles_degrees": [93.4, 93.5, 105.3]}], "end": [{"atom": "H243", "bonds_angstrom": {"H244": 0.776}}, {"atom": "H244", "bonds_angstrom": {"H243": 0.776}}, {"atom": "As101", "bonds_angstrom": {"Ga93": 2.429, "Ga94": 2.449, "Al144": 2.639}, "bond_angles_degrees": [100.5, 118.7, 132.6]}, {"atom": "Ga95", "bonds_angstrom": {"As84": 2.455, "As98": 2.478, "As85": 2.504, "As103": 2.552}, "bond_angles_degrees": [101.8, 102.4, 109.3, 109.6, 109.6, 123.8]}, {"atom": "As98", "bonds_angstrom": {"Ga95": 2.478, "As99": 2.491, "Ga90": 2.53}, "bond_angles_degrees": [100.3, 100.3, 102.0]}]}, "near_atoms_in_HSE06_angstrom": {"start": {"H244": [-1.48, 0.09, 0.36], "As98": [-0.39, -0.95, 0.24], "Ga95": [0.98, 0.44, -1.21], "H243": [1.44, -2.71, 0.52], "As103": [2.47, 1.95, 0.22], "Ga90": [-1.7, -2.36, -1.27], "As84": [-0.36, 1.99, -2.58], "O112": [0.94, -1.42, 3.19], "As99": [-3.32, 1.82, 0.33], "As85": [2.51, -0.9, -2.6], "O139": [-1.72, 0.01, 3.39], "Ga92": [-1.93, 3.3, -1.16], "Al134": [-0.12, -2.86, 3.25], "O183": [-1.84, -2.68, 2.97], "As101": [2.51, -3.8, 0.29], "Al210": [-3.03, 1.26, 3.16], "Al234": [2.69, -1.6, 3.56], "Ga91": [-4.65, 0.39, -1.19], "Ga94": [3.98, -2.36, -1.16], "As97": [-2.72, -4.18, 0.12], "H105": [-4.4, 2.88, 0.45], "O188": [0.75, -4.38, 2.79], "Ga93": [1.08, -5.01, -1.32], "As100": [-0.91, 5.41, -0.11], "O237": [3.68, -3.07, 3.29], "Al127": [-3.07, -4.1, 3.11], "Al144": [2.72, -4.55, 2.96], "Al242": [-0.31, 5.58, 2.22], "O186": [3.88, 5.46, 2.86], "As104": [4.98, 5.39, -0.14], "Al223": [-5.05, 0.39, 9.01], "O194": [-5.23, -1.23, 9.43], "O215": [-5.36, 0.75, 11.62], "Al180": [-5.33, -1.11, 12.1]}, "top, those over 0.1 Å from the start": {"H244": [0.0, 0.0, 0.0], "As98": [-0.84, -1.24, 0.58], "Ga95": [1.13, 0.54, -1.27], "Al134": [-0.13, -2.77, 3.1]}, "end, those over 0.1 Å from the start": {"H244": [-0.53, -2.74, 1.22], "As98": [-0.96, -0.24, 0.14], "Ga95": [0.9, 0.64, -1.24], "H243": [0.23, -2.82, 1.09], "Ga90": [-1.81, -2.15, -1.27], "As84": [-0.28, 2.15, -2.77], "As99": [-2.71, 1.47, -0.33], "As85": [2.47, -0.82, -2.54], "O139": [-1.75, -0.03, 3.56], "Ga92": [-1.77, 3.55, -1.4], "As101": [2.43, -3.55, 0.44], "Al210": [-3.04, 1.2, 3.54], "Al234": [2.66, -1.69, 3.46], "Ga91": [-4.72, 0.4, -1.4], "Ga94": [3.93, -2.3, -1.04], "As97": [-2.74, -4.07, 0.12], "H105": [-3.17, 1.77, 1.08], "O188": [0.73, -4.49, 2.84], "Ga93": [1.12, -4.77, -1.2], "As100": [-0.9, 5.54, -0.12], "Al144": [2.75, -4.59, 2.84], "As104": [5.97, 4.46, -0.1], "Al223": [-5.08, 0.39, 9.22], "O194": [-5.27, -1.26, 9.71], "O215": [-5.35, 0.79, 11.36], "Al180": [-5.34, -1.18, 11.78]}}, "run_times": ["r²SCAN relaxation in our DFT code (242 atoms): 146 s on 16 vCPUs (AMD EPYC).", "r²SCAN single point with a search for lower states in our DFT code, 6 runs (241 to 243 atoms): 100 to 251 s each on 32 vCPUs (AMD EPYC, AMD EPYC 9755).", "sketches of the reaction's routes from a model of springs, 2 runs: 4 to 5 s each on 2 vCPUs (AMD EPYC).", "searches for saddles and their ends with a learned potential, and not DFT, 2 runs (243 atoms): 81 s each on one shared H100.", "r²SCAN single point in our DFT code, 14 runs (243 atoms): 64 to 260 s each on 16 vCPUs (AMD EPYC, AMD EPYC 9755, Intel Xeon, Intel Xeon 6975P-C).", "r²SCAN relaxation of a reaction's end in our DFT code, 15 runs (241 to 243 atoms): 79 to 485 s each on 16 vCPUs (AMD EPYC, AMD EPYC 9755, Intel Xeon, Intel Xeon 6975P-C).", "r²SCAN elastic band in our DFT code, 4 runs (243 atoms): 997 to 2,898 s each on 32 vCPUs (AMD EPYC, Intel Xeon).", "HSE06 relaxation in our DFT code (242 atoms): 32 s on one H200.", "HSE06 single point with a search for lower states in our DFT code (242 atoms): 48 s on one H200.", "HSE06 relaxation of a reaction's end in our DFT code, 2 runs (243 atoms): 303 to 334 s each on 32 vCPUs (AMD EPYC).", "HSE06 elastic band in our DFT code (243 atoms): 156 s on one H100.", "HSE06 single point with a search for lower states in our DFT code, 5 runs (241 to 243 atoms): 46 to 65 s each on one H100.", "HSE06 relaxation of a reaction's end in our DFT code (241 atoms): 31 s on one H200.", "HISS single point with a search for lower states in our DFT code, 5 runs (241 to 243 atoms): 62 to 86 s each on one H100.", "HISS single point with a search for lower states in our DFT code (242 atoms): 74 s on one H200.", "r²SCAN displacements of hydrogen in our DFT code, 3 runs (243 atoms): 652 to 1,453 s each on 16 vCPUs (Intel Xeon, Intel Xeon 6975P-C).", "search of the reaction's routes with the learned potential PET-MAD (243 atoms): 532 s on 16 vCPUs (Intel Xeon)."]}